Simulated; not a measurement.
{"formula": "ZrO2", "space_group": "Pca2_1", "property": "point defect", "of": {"defect": "S on O's site", "site": ["O", "4a", 0.1342, 0.4323, 0.3582]}, "method": {"name": "DD-RSH-CAM supercell at one k-point, with the atoms relaxed from where r²SCAN left them after a search in PBEsol, and corrected for its size, with r²SCAN's changes of energy in a larger supercell of 192 atoms", "program": "VASP 6.6.1, with our DFT code for the band gap and the permittivities, and pydefect 0.10.1 for the correction", "known_error": "This sort of defect wasn't checked systematically, but donors' levels deeper than 0.1 eV were 0.4 eV from measured ones on average, and anion vacancies' 0.2 eV; those tests had no larger supercell and no relaxation in the hybrid."}, "notes": ["No charge more positive than +4 was calculated, though it may reach one, so a level may be missing. An electron that might trap itself beside it wasn't sought. Only the nearest neighbours are listed, so longer bonds may be left out. An element's sites are numbered in the order in which the structure lists them.", "The remaining notes are on the crystal's structure and ground state.", "The gap in r²SCAN is typically 20 to 30% too narrow, by our tests."], "caution": "Some of these results are doubtful; see the notes after them.", "values": {"host_band_gap_eV": 6.44, "stable_charges": null, "transition_levels": [{"charges": "+4/+2", "above_valence_band_eV": 2.17, "below_conduction_band_eV": 4.27}, {"charges": "+2/0", "above_valence_band_eV": 2.67, "below_conduction_band_eV": 3.78}, {"charges": "0/-1", "above_valence_band_eV": 5.86, "below_conduction_band_eV": 0.58}, {"charges": "-1/-3", "above_valence_band_eV": null, "below_conduction_band_eV": null}]}, "structure": {"cell": {"a": 5.287, "b": 5.073, "c": 5.098}, "sites": [["Zr", "4a", 0.0306, 0.2336, 0], ["O", "4a", 0.1342, 0.4323, 0.3582], ["O", "4a", 0.2294, 0.9637, 0.7512]], "relaxed_in": "r²SCAN", "starting_structure": "a calculated one from the Materials Project"}, "ground_state": {"method": "r²SCAN", "program": "our DFT code", "energy_above_hull_meV_per_atom": 17, "magnetic_order": "none"}, "notes_on_the_results": {"notes": ["Charges from +4 to −4 were calculated, in a supercell of 96 atoms whose images lie 10.6 Å apart. There, at one mean-value k-point, away from Γ, VASP relaxed 99 defect structures with PBEsol, and then, with r²SCAN, the best at each charge that the defect held. A relaxation stops, often at its first step in the second functional, once it is predicted to gain under 4 meV more in the first or 8 meV in the second, and that gain is counted. One that runs out of steps may have up to 50 meV left. The size correction (after Kumagai and Oba) uses a static permittivity of 22 to 28 by axis. Each of two sites of O had its own search through the charges. The numbers here are for the site O1, on which the defect costs least in r²SCAN, to within 0.1 eV, in mid-gap.", "VASP then relaxed the perfect cell and nine of the defect's structures in DD-RSH-CAM, on the same lattice. The perfect cell's atoms moved by up to 0.06 Å, which gained 0.17 eV, and the defect's structures were given the same moves beforehand. The valence-band top is the perfect cell's highest level, moved by r²SCAN's step from its k-point to the true top. The gap of 6.44 eV is DD-RSH-CAM's by our DFT code on r²SCAN's structure, plus the 0.04 eV by which relaxing widened it at the cell's k-point. DD-RSH-CAM's share of exact exchange falls from 100% at short range to 20% at long range, which is the inverse of the crystal's electronic permittivity, and is half way between at 0.3 Å. Where a band edge is made of d levels whose shell isn't full, DD-RSH-CAM's gap can be far too wide: by 1 to 3 eV in the monoxides from MnO to NiO (Liu et al., 2020, J. Phys.: Condens. Matter 32, 015502). In our tests it is 0.7 eV too wide in TiO₂, whose shell is empty, and in LiCoO₂, whose cobalt has no moment, it is 6.5 eV where HSE06 gives 4.2.", "The study in r²SCAN has these doubts. The closed shell at a charge of −2 came out unstable beside a stable open one, from whose structure it wasn't started. So a lower form or spin of it may have been missed, and its energy and levels aren't settled. The hybrid started only from its structures, so a level beside a charge of −2 isn't settled here either.", "A charge of −4 isn't counted, since its last carriers may belong to the host, and stay near the defect only in so small a cell. But it may be a real state of the defect.", "With r²SCAN, VASP also relaxed the states that are stable or nearly so in a larger supercell, of 192 atoms whose images lie 14.4 Å apart, and corrected them likewise. That changed their energies by +0.21 eV at +4, +0.04 eV at +3, −0.03 eV at +2, +0.02 eV at +1, +0.01 eV at 0, −0.03 eV at −1, −0.10 eV at −2 and −0.08 eV at −3. DD-RSH-CAM wasn't run in that cell, and its energies at those charges are given the same changes. A still larger cell might move a level by up to as much again, either way.", "As the Fermi level rises through the gap, the defect's charge seems to go from +4 to +2, then 0, then −1, then −3, then −4. (+4/+2) lies 2.17 eV above the valence-band top and 4.27 eV below the conduction-band bottom. It takes more than one electron at once (negative U), and there the charge +3 lies 1.04 eV higher. (+2/0) lies 2.67 eV above the valence-band top and 3.78 eV below the conduction-band bottom. It takes more than one electron at once (negative U), and there the charge +1 lies 0.60 eV higher. (0/−1) lies 5.86 eV above the valence-band top and 0.58 eV below the conduction-band bottom. (−1/−3) isn't settled, and came out 5.91 eV above the valence-band top and 0.53 eV below the conduction-band bottom. It takes more than one electron at once, but there the charge −2 lies 0.08 eV higher, so near that a negative U isn't shown. (−3/−4) isn't settled, and came out 6.08 eV above the valence-band top and 0.36 eV below the conduction-band bottom.", "Counting from the valence-band top, the study from r²SCAN's energies, in HSE06's gap of 5.5 eV, has (+4/+2) at 1.43 eV; (+2/0) at 1.87 eV; (0/−3) at 5.21 eV. That puts (+4/+2) 4.07 eV, (+2/0) 3.62 eV and (0/−3) 0.29 eV below HSE06's conduction-band bottom. Not all of that study's levels are settled.", "At a charge of 0, it has 3 Zr at 2.37 to 2.49 Å and 5 O at 2.61 to 2.84 Å, where O had 3 Zr at 2.04 to 2.17 Å and 5 O at 2.54 to 3.01 Å, and lies 0.5 Å off the site. At a charge of −1, with one unpaired electron and 56% of the atoms' spin on one Zr, it has 3 Zr at 2.37 to 2.47 Å and 5 O at 2.62 to 2.88 Å, where O had 3 Zr at 2.04 to 2.17 Å and 5 O at 2.54 to 3.01 Å, and lies 0.4 Å off the site. At a charge of +2, it has 1 O at 1.64 Å, where O had 3 Zr at 2.04 to 2.17 Å, and lies 0.3 Å off the site, and one O atom has moved 0.9 Å towards the defect's site. At a charge of −3, with one unpaired electron and 73% of the atoms' spin on two Zr, it has 4 Zr at 2.38 to 2.52 Å and 5 O at 2.60 to 2.90 Å, where O had 3 Zr at 2.04 to 2.17 Å and 4 O at 2.71 to 3.01 Å, and lies 0.7 Å off the site. At a charge of −4, it has 4 Zr at 2.40 to 2.53 Å and 5 O at 2.62 to 2.90 Å, where O had 3 Zr at 2.04 to 2.17 Å and 5 O at 2.71 to 3.01 Å, and lies 0.7 Å off the site.", "The defect's own relaxation in DD-RSH-CAM gained 0.13 eV at +4, 0.10 eV at +3, 0.08 eV at +2, 0.06 eV at +1, 0.04 eV at 0, 0.15 eV at −1, 0.13 eV at −2, 0.13 eV at −3 and 0.19 eV at −4.", "The following capture's numbers are only for information, and aren't settled, since one of its two states isn't counted as stable. At a charge of −3 the defect can capture a hole from the valence-band top, which frees 5.83 eV. The atoms then move, by 2.2 amu^½ Å in mass-weighted distance, and give 0.74 eV to phonons, so the emission peaks at 5.09 eV. Of that relaxation, 0.25 eV is the correction for the cell's size, mostly for the ions' polarisation beyond it. The motion and its forces are only those within the cell. By the forces that set off that motion, the phonons' mean energy is 52 meV, and so the Huang–Rhys factor is 14. That makes the band 0.46 eV wide at half its height in the cold, and 0.53 eV at 300 K. The two states' parabolas cross 8.8 eV up, which is the classical barrier to capture without light. Any error in DD-RSH-CAM's gap passes into these energies. This capture is at the level (−2/−3), 5.83 eV above the valence-band top and 0.62 eV below the conduction-band bottom. That isn't among the levels above, since the state at a charge of −2 misses being stable by 0.08 eV where it comes nearest. In that state, it has 4 Zr at 2.36 to 2.49 Å and 4 O at 2.56 to 2.86 Å, where O had 3 Zr at 2.04 to 2.17 Å and 3 O at 2.72 to 3.01 Å, and lies 0.7 Å off the site.", "The levels on the other site are only for information, and are from r²SCAN's energies in the first supercell, counted from HSE06's valence-band top. On O2 it costs 0.70 eV more in mid-gap, and has (+4/+2) at 1.77 eV; (+2/0) at 1.95 eV; (0/−2) at 4.91 eV.", "In the study in r²SCAN, the last electron at a charge of −1 is bound hardly more deeply, if at all, than one that traps itself in the perfect crystal, which gains perhaps 0.28 eV with its self-interaction avoided. So it may belong or pass to the host, and that charge may not be stable.", "The remaining notes are on the crystal's structure and ground state.", "The crystal lies 17 meV per atom above another structure of this formula, a measured one (COD 2300296) in space group P2_1/c."]}, "run_times": {"this_property": ["Our DFT code, r²SCAN DFPT permittivity and Born charges with their ground state (12 atoms, 72 k-points, further k-points of its own for the field's response): 13 s on 16 vCPUs (Intel Xeon).", "Our DFT code, RPA@r²SCAN dielectric matrix at one q-point with its ground state (12 atoms, 4 k-points, 1,227 empty bands, 150 eV screening cutoff): 19 s on 16 vCPUs (AMD EPYC).", "Our DFT code, DD-RSH-CAM single point (12 atoms, 36 k-points): 30 s on 16 vCPUs (Intel Xeon).", "Our DFT code, DD-RSH-CAM's screened stand-in single point with band energies (12 atoms, 36 k-points, bands at 8 k-points): 47 s on 16 vCPUs (Intel Xeon).", "Our DFT code, r²SCAN single point (12 atoms, 72 k-points): 4 s on 4 vCPUs (AMD EPYC).", "Our DFT code, HSE06 single point with band energies (12 atoms, 36 k-points, bands at 8 k-points): 55 s on 16 vCPUs (Intel Xeon).", "Our DFT code, r²SCAN single point with band energies (12 atoms, 128 k-points, bands at 4 k-points): 6 s on 4 vCPUs (AMD EPYC).", "Our DFT code, r²SCAN DFPT Γ-point phonons, permittivity and Born charges with their ground state (12 atoms, 72 k-points, further k-points of its own for the field's response): 13 s on 16 vCPUs (AMD EPYC).", "pydefect, finite-size charge corrections, 135 runs: 1 to 6 s each on 4 vCPUs, summing to 5.5 min.", "Its runs, timed or not, include those on the perfect crystal, and the semilocal search for the defect's structures."]}}